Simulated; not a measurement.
{"formula": "TaPtSi", "space_group": "P-62m", "property": "optical response and colour of a metal", "method": {"name": "r²SCAN", "program": "dft", "known_error": "In our tests on 21 metals, its reflectance near 633 nm missed the measured one by 4 percentage points in the median, but by 19 to 28 in copper, TiN and AuAl₂, and in an earlier test by 38 in VN."}, "notes": ["The spectrum is that of independent particles, without local fields or spin–orbit coupling. The free electrons' damping isn't calculated, but taken as 0.1 eV. The transitions between bands are smeared by 0.1 eV, and their lifetimes, which would smooth peaks and dips, are left out.", "A reflectance is a flat surface's at normal incidence, and the colour is that of its mirror reflection in daylight. They and ε are means over polarisations. The film is free-standing and has that mean ε, and the sunlight is AM1.5G. The sphere is far smaller than the wavelength, and a value for a range is a mean over photon energy. The dip is the lowest clear local minimum from 390 to 750 nm, and its place is only rough.", "The lowest plasmon is taken as the first energy at which ε₁ rises through zero with an ε₂ under 2, or under 5 if that zero is sharp. The strongest peak of energy loss can lie far higher. Over 8 eV ε₁ often grazes zero, so the plasmon can be many eV wide, and another zero could have counted. Its energy hasn't been tested against measurement."], "caution": "The crystal's structure or ground state is in some doubt; see the notes after the results.", "values": {"unscreened_plasma_energy_of_free_electrons_eV": 2.6, "least_unscreened_plasma_energy_over_polarisations_eV": 2.44, "polarisation_of_plasmon_and_onset": "along c", "lowest_plasmon_eV": 22.52, "interband_onset_eV": null, "reflectance_percent": {"450 nm": 44, "550 nm": 45, "633 nm": 48, "650 nm": 48}, "permittivity_at_633_nm": {"ε1": 4.9, "ε2": 16}, "dip_in_reflectance": {"wavelength_nm": 550, "reflectance_percent": 45}, "interband_ε2": {"0.5 eV": 46, "0.75 eV": 31, "1 eV": 23, "1.25 eV": 25, "1.5 eV": 29, "2 eV": 15, "3 eV": 13, "5 eV": 12}, "colour_CIELAB": {"L*": 74, "a*": -1, "b*": 1, "C*": 2}, "sunlight_absorbed_by_an_opaque_piece_percent": 49, "daylight_through_a_10_nm_film_percent": 26, "width_of_hyperbolic_range_eV": 0.0, "absorption_of_a_small_sphere_in_water_um2_per_um3": {"400 to 700 nm": 12, "700 to 1350 nm": 4.6}, "mean_interband_ε2_from_800_to_2500_nm": 29}, "structure": {"cell": {"a": 6.384, "c": 3.859}, "sites": [["Ta", "3f", 0.4073, 0, 0], ["Pt", "3g", 0.7349, 0, 0.5], ["Si", "1a", 0, 0, 0], ["Si", "2d", "1/3", "2/3", 0.5]], "relaxed_in": "r²SCAN", "starting_structure": "a calculated one from the Open Quantum Materials Database"}, "ground_state": {"method": "r²SCAN", "program": "dft", "energy_above_hull_meV_per_atom": 50, "magnetic_order": "none"}, "notes_on_the_results": {"notes": ["The free electrons' plasma energy is 2.60 eV (2.4 across c and 2.9 along c). The plasmon is given for light polarised along c, where the crystal conducts best. That polarisation's ε₁ first rises through zero at 0.71 eV, but with an ε₂ of 25 that is too damped to count as a plasmon. The lowest zero that is sharp, or has little loss, is the plasmon at 22.52 eV.", "Up to 8 eV, the mean ε₂ of the transitions between bands has local peaks of 31 at 1.4 eV, 21 at 2.4 eV and 13 at 6.4 eV. For light polarised along c, the ε₂ of the transitions between bands is already over 1 at 0.3 eV, the lowest energy that is looked at, so no onset is given. A clear window, in which it stays under 1 just above the plasmon, is looked for only where the plasmon lies under 5 eV.", "At 633 nm, by axis, ε is 9.3 + 15i across c and −3.8 + 19i along c. Depending on the polarisation, it reflects 43% across c and 57% along c, a contrast of 14 points.", "The absorption of a small sphere of it in water has no strong, clear peak between 0.5 and 5 eV, but rises to 38 μm² per μm³ by 5 eV. The sphere's plasmon needs ε₁ near −3.5 and a small ε₂.", "From 6.78 eV to 7.61 eV, ε₁ is negative for one polarisation and positive for another, and that is the widest of several such stretches. But to count as hyperbolic it has to be larger in size than ε₂ in both, and no such range is 0.05 eV wide. Within that stretch it comes nearest at 7.16 eV, where ε is −1.1 + 9.5i across c and 1.1 + 9.3i along c.", "The remaining notes are on the crystal's structure and ground state.", "The crystal lies 50 meV per atom above another structure of this formula, one from the Materials Project in space group Pnma."]}, "run_times": {"this_property": ["r²SCAN single point with independent-particle optics (9 atoms, 539 k-points, 126 bands, k·p interpolation between the k-points): 2.2 min on 4 vCPUs (Intel Xeon)."]}}